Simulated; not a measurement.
{"formula": "MgZrAl2", "space_group": "P4/mmm", "property": "optical response and colour of a metal", "method": {"name": "r²SCAN", "program": "dft", "known_error": "In our tests on 21 metals, its reflectance near 633 nm missed the measured one by 4 percentage points in the median, but by 19 to 28 in copper, TiN and AuAl₂, and in an earlier test by 38 in VN."}, "notes": ["The spectrum is that of independent particles, without local fields or spin–orbit coupling. The free electrons' damping isn't calculated, but taken as 0.1 eV. The transitions between bands are smeared by 0.1 eV, and their lifetimes, which would smooth peaks and dips, are left out.", "A reflectance is a flat surface's at normal incidence, and the colour is that of its mirror reflection in daylight. They and ε are means over polarisations. The film is free-standing and has that mean ε, and the sunlight is AM1.5G. The sphere is far smaller than the wavelength, and a value for a range is a mean over photon energy.", "The lowest plasmon is taken as the first energy at which ε₁ rises through zero with an ε₂ under 2, or under 5 if that zero is sharp. The strongest peak of energy loss can lie far higher. Over 8 eV ε₁ often grazes zero, so the plasmon can be many eV wide, and another zero could have counted. Its energy hasn't been tested against measurement."], "values": {"unscreened_plasma_energy_of_free_electrons_eV": 5.05, "least_unscreened_plasma_energy_over_polarisations_eV": 4.9, "polarisation_of_plasmon_and_onset": "none, as they are those of the mean ε", "lowest_plasmon_eV": 15.16, "interband_onset_eV": null, "reflectance_percent": {"450 nm": 49, "550 nm": 55, "633 nm": 54, "650 nm": 53}, "permittivity_at_633_nm": {"ε1": 7.0, "ε2": 24}, "interband_ε2": {"0.5 eV": 18, "0.75 eV": 18, "1 eV": 18, "1.25 eV": 18, "1.5 eV": 18, "2 eV": 24, "3 eV": 15, "5 eV": 11}, "colour_CIELAB": {"L*": 79, "a*": -2, "b*": 5, "C*": 5}, "sunlight_absorbed_by_an_opaque_piece_percent": 45, "daylight_through_a_10_nm_film_percent": 20, "width_of_hyperbolic_range_eV": 0.0, "absorption_of_a_small_sphere_in_water_um2_per_um3": {"400 to 700 nm": 14, "700 to 1350 nm": 6.2}, "mean_interband_ε2_from_800_to_2500_nm": 18}, "structure": {"cell": {"a": 4.223, "c": 4.105}, "sites": [["Mg", "1a", 0, 0, 0], ["Zr", "1c", 0.5, 0.5, 0], ["Al", "2e", 0, 0.5, 0.5]], "relaxed_in": "r²SCAN", "starting_structure": "a calculated one, made by putting other elements into a structure from the Materials Project or the Crystallography Open Database and relaxing it with the learned potential PET-OMat"}, "ground_state": {"method": "r²SCAN", "program": "dft", "energy_above_hull_meV_per_atom": 53, "magnetic_order": "none"}, "notes_on_the_results": {"notes": ["The free electrons' plasma energy is 5.05 eV (4.9 across c and 5.3 along c). The mean ε₁ first rises through zero at 1.15 eV, but with an ε₂ of 19 that is too damped to count as a plasmon. The lowest zero that is sharp, or has little loss, is the plasmon at 15.16 eV.", "Up to 8 eV, the mean ε₂ of the transitions between bands has a local peak of 24 at 2.0 eV. It is already over 1 at 0.3 eV, the lowest energy that is looked at, so no onset is given. A clear window, in which it stays under 1 just above the plasmon, is looked for only where the plasmon lies under 5 eV.", "At 633 nm, by axis, ε is 11 + 26i across c and −1.6 + 20i along c. Depending on the polarisation, it reflects 53% across c and 55% along c, a contrast of 2 points.", "The absorption of a small sphere of it in water has no strong, clear peak between 0.5 and 5 eV, but rises to 49 μm² per μm³ by 5 eV. The sphere's plasmon needs ε₁ near −3.5 and a small ε₂.", "From 1.07 eV to 2.40 eV, ε₁ is negative for one polarisation and positive for another, and that is the widest of several such stretches. But to count as hyperbolic it has to be larger in size than ε₂ in both, and no such range is 0.05 eV wide. Within that stretch it comes nearest at 1.15 eV, where ε is 3.2 + 14i across c and −6.6 + 29i along c."]}, "run_times": {"this_property": ["r²SCAN single point with independent-particle optics (4 atoms, 800 k-points, 200-point k-mesh for the optics, 43 bands, k·p interpolation between the k-points): 12 s on 4 vCPUs (Intel Xeon 6975P-C)."]}}